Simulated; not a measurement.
{"formula": "AgSb2Te3", "space_group": "Immm", "property": "plasma frequency and Fermi velocity", "method": {"name": "r²SCAN+rVV10", "program": "The DFT code and BoltzTraP2 26.3.1", "known_error": "In our tests on 28 metals, its plasma frequencies missed the measured ones by 13% in the median and were mostly too high, most of all in the magnets Fe and FeSn, at 1.7 and 2.6 times the measured."}, "notes": ["BoltzTraP2 interpolated the bands from 1331 irreducible k-points. The sums over the Fermi surface are at 300 K, without spin–orbit coupling. The plasma frequency is Drude's, unscreened. All electrons are taken to have one mean free path λ, which isn't calculated. Correlations that make electrons heavier are left out."], "structure": {"cell": {"a": 4.357, "b": 6.196, "c": 12.819}, "sites": [["Ag", "2a", 0, 0, 0], ["Sb", "4i", 0, 0, 0.3308], ["Te", "2d", 0.5, 0, 0.5], ["Te", "4j", 0.5, 0, 0.1617]], "relaxed_in": "r²SCAN+rVV10", "starting_structure": "a calculated one from the Alexandria database"}, "values": {"plasma_frequency_eV": 5.94, "rms_fermi_velocity_1e5_m_per_s": 10.3, "resistivity_times_mean_free_path_1e-16_ohm_m2": 16.1, "lowest_plasma_frequency_eV": 3.86, "highest_plasma_frequency_eV": 8.55, "resistivity_times_mean_free_path_along_best_axis_1e-16_ohm_m2": 9.31, "resistivity_times_mean_free_path_along_worst_axis_1e-16_ohm_m2": 28.1}, "ground_state": {"method": "r²SCAN+rVV10", "program": "dft", "energy_above_hull_meV_per_atom": 61, "magnetic_order": "none"}, "notes_on_the_results": {"notes": ["The plasma frequency is 8.55 eV along b, 4.25 along a and 3.86 along c, with a root mean square of 5.94. On their own k-mesh, these sums have 0.37 states per eV and atom at the Fermi level.", "The resistivity times λ is 9.31 × 10⁻¹⁶ Ω m² along b, 22.9 along a and 28.1 along c, with a harmonic mean of 16.1."]}, "run_times": {"this_property": ["r²SCAN+rVV10 single point with band energies (6 atoms, 243 k-points, bands at 77 k-points): 17 s on 4 vCPUs (AMD EPYC).", "r²SCAN+rVV10 single point with band energies, 6 runs (6 atoms, 243 k-points): from 6 s (bands at 192 k-points) to 17 s (bands at 1,331 k-points) on 16 vCPUs (AMD EPYC), summing to 66 s.", "BoltzTraP2, band interpolation and Boltzmann transport, 4 runs (6 atoms, 4 bands): from 12 s (77 irreducible k-points) to 22 s (1,331 irreducible k-points) on 4 vCPUs (AMD EPYC), summing to 60 s.", "Together these used 23 vCPU-minutes."]}}